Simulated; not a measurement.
{"material": "amorphous SiO₂/largely crystalline HfO₂ with an oxide layer of 75% Zr and 25% Al", "family": "dipole layers between amorphous silica and largely crystalline hafnia", "design": {"dopant": "Zr", "codopant": "Al", "share": 25}, "added_cations_1e14_per_cm2": {"Al": 1.81, "Zr": 5.44}, "method": "Learned potentials made this structure. NEP89 quenched the two films, and PET-MAD relaxed them, and then, with every mass set to 25 u, melted the middle of the stack at 5000 K, held it at 3200 K for 4.5 ps, cooled it to 1400 K in 9 ps and then to 100 K, and relaxed it. r²SCAN at 500 eV (PAW, Γ point, dipole correction) then relaxed it for up to 12 steps, towards 0.12 eV/Å. Atoms tagged 0 stayed where the potentials put them, and those tagged 2 moved as one body. The undoped stacks' and crystalline oxides' values were calculated beforehand in the DFT code, with the same PAW files. A threshold shift is the vacuum step of a blank, which is the same stack with a layer of HfO₂, less this stack's.", "check_against_measurements": "This method missed its check: for six elements, differences between mean shifts were 0.32 V off, where 0.25 was allowed and predicting no change gives 0.44. That supports a large change's direction, and not its size. The other quantities are unchecked. Measured with Al alone, in other stacks: +40 mV for each 10¹⁴/cm² (Suarez-Segovia et al., IEEE Electron Device Letters), and +0.12 V for 0.56 nm of its oxide (Zheng et al., IEEE Transactions on Electron Devices, 2022). No measured shift was compared for Zr.", "limits": "There is no silicon channel, gate metal or fixed charge, and the layer was put at the interface by hand. The potentials have no explicit long-range electrostatics. PET-MAD's energies favour large dipoles more than r²SCAN's do, so it probably exaggerates differences between layers. The slab's free faces can set its gap. The melt's height is fixed by an assumed volume for each oxide, which the added thickness mostly repeats.", "note": "This is one small glass. Its step scatters from glass to glass by 0.6 to 1.2 V, depending on the layer, so only the mean of many is a prediction. A state's shares are as the DFT code divides it among the atoms, and another division would give other shares.", "zero_of_the_shifts": "The blank only adds HfO₂ to HfO₂, which should shift nothing, yet its vacuum step lies 0.26 ± 0.05 V from that of the stack with no layer, for an unknown cause. So the zero of these shifts is unsure by about that much, and those from the blank were mostly more negative than the measured ones. This layer's mean shift is negative from the blank and positive from the stack with no layer, so the calculation doesn't show which way it moves a threshold.", "threshold_shift_of_all_cells_V": {"mean": -0.049, "standard_error": 0.066, "cells": 128, "mean_from_the_stack_with_no_layer": 0.216}, "r2SCAN": {"vacuum_step_hafnia_less_silica_eV": -1.757, "slab_gap_eV": 4.131, "highest_filled_state_shares": {"O": 0.92, "Si": 0.01, "Hf": 0.01, "Zr": 0.05, "Al": 0.0}, "lowest_empty_state_shares": {"O": 0.38, "Si": 0.0, "Hf": 0.22, "Zr": 0.4, "Al": 0.0}, "threshold_shift_V": -0.068, "largest_force_left_eV_per_angstrom": 0.063, "dopants": {"Al": {"effective_coordination_number": 3.94, "oxygen_bond_angstrom": 1.792, "share_of_its_oxygens_on_Si": 0.0, "share_of_its_oxygens_on_Hf": 0.86}, "Zr": {"effective_coordination_number": 4.99, "oxygen_bond_angstrom": 2.055, "share_of_its_oxygens_on_Si": 0.23, "share_of_its_oxygens_on_Hf": 0.58}}, "Si_O_Si_bridges": 45, "oxygens_on_one_Si": 6, "O_O_bonds": 0}, "structure_from_the_learned_potentials": {"cell_angstrom": [10.5, 10.5, 29.0], "elements": "O Si O O O O O O Si Si O O O Si O O O Si O O Si O O O Si Si O Si Si Si Si O O O O O O Si Si O Si O Si O O O O O Si Si O O O Si O O O Si O O Si O Si O O Si Si O O O O O Hf O O O Hf O O O O O O O O O Hf O Hf O O O O O O O Hf O O O O O Hf O Hf O O O Hf O Hf Hf Hf O O O Hf O Hf Hf O O O Hf Hf O Hf O Hf O O Hf O O O Hf O Hf Hf Hf O Hf O O O O O O O O Zr O Al Zr O O Zr O Al O O O Zr O O Zr Zr", "tags": "11000011000111110101000110110001100010001001010111000100100101010110100021211122221122221212212211122111121222221212111121122122212211111212211111111111111111111111111", "positions_angstrom": [[0.81, 4.253, 11.713], [0.79, 1.086, 9.301], [7.84, 9.416, 5.723], [8.157, 5.403, 7.512], [1.144, 0.239, 5.969], [3.814, 4.537, 5.71], [7.385, 8.966, 10.157], [6.913, 0.916, 9.662], [5.002, 1.686, 6.245], [2.759, 5.348, 6.673], [5.724, 2.92, 5.499], [4.77, 2.769, 13.127], [4.967, 9.73, 10.305], [4.869, 9.2, 11.843], [6.043, 4.949, 12.254], [6.047, 9.922, 15.832], [7.448, 3.324, 9.02], [8.74, 3.122, 13.332], [1.737, 1.59, 8.092], [5.857, 9.863, 12.919], [8.158, 5.497, 5.884], [0.932, 2.723, 5.771], [3.029, 6.828, 6.091], [7.295, 2.67, 12.746], [9.918, 5.185, 11.475], [9.995, 9.21, 8.775], [9.8, 8.474, 10.224], [0.648, 2.651, 11.736], [6.322, 9.556, 6.289], [4.019, 7.942, 6.707], [8.679, 4.283, 8.562], [5.45, 5.781, 9.975], [9.351, 4.929, 9.944], [1.177, 5.092, 6.571], [6.14, 9.698, 7.907], [0.122, 8.522, 5.726], [1.01, 10.165, 13.002], [4.744, 5.787, 8.569], [5.435, 4.437, 5.954], [9.903, 0.354, 8.824], [6.095, 6.303, 11.375], [5.652, 0.36, 5.628], [0.051, 3.935, 6.349], [5.181, 7.572, 11.882], [9.838, 3.474, 7.744], [5.511, 2.863, 10.578], [8.956, 8.503, 7.762], [1.653, 0.138, 10.33], [2.042, 0.164, 11.901], [6.234, 2.296, 9.209], [4.578, 7.365, 8.143], [5.369, 8.294, 5.875], [9.338, 4.465, 5.395], [8.442, 8.218, 11.123], [8.583, 6.984, 5.484], [2.973, 9.179, 6.616], [0.313, 2.317, 10.205], [1.333, 9.26, 6.573], [5.412, 1.902, 7.79], [2.05, 1.89, 12.222], [9.041, 8.372, 6.141], [8.501, 8.788, 12.624], [1.845, 1.586, 6.472], [8.95, 4.598, 12.662], [5.596, 4.886, 7.516], [5.903, 3.318, 12.138], [6.341, 9.933, 9.476], [3.397, 1.702, 6.062], [0.068, 6.538, 12.05], [3.217, 5.222, 8.255], [0.969, 8.95, 8.13], [6.674, 5.241, 5.255], [6.416, 7.752, 23.319], [1.18, 9.832, 19.318], [10.372, 6.014, 23.692], [3.99, 5.976, 20.132], [4.474, 0.714, 16.14], [4.031, 7.599, 18.206], [2.314, 9.51, 23.739], [5.119, 9.501, 23.688], [2.633, 4.254, 21.915], [10.413, 4.265, 21.729], [8.191, 8.572, 15.829], [6.512, 2.409, 19.993], [2.315, 6.004, 23.733], [7.889, 0.755, 21.928], [6.415, 0.753, 23.315], [7.561, 9.506, 23.745], [2.482, 2.821, 17.74], [10.42, 0.757, 21.732], [1.285, 4.654, 17.715], [10.365, 2.517, 23.683], [2.639, 0.755, 21.924], [9.286, 9.483, 20.1], [5.17, 7.747, 21.73], [7.891, 7.76, 21.934], [0.035, 7.811, 19.548], [9.212, 5.97, 20.011], [0.185, 6.418, 15.343], [5.162, 4.251, 21.722], [2.309, 2.509, 23.734], [2.343, 7.645, 14.109], [2.839, 9.288, 18.293], [3.982, 2.536, 20.041], [10.284, 0.726, 19.619], [10.421, 7.771, 21.739], [6.265, 9.605, 18.754], [7.885, 4.261, 21.922], [3.753, 6.004, 22.206], [7.556, 2.506, 23.734], [9.003, 6.01, 22.218], [1.165, 4.258, 23.312], [7.934, 5.864, 18.335], [5.168, 0.748, 21.727], [0.558, 9.97, 15.824], [5.118, 5.997, 23.684], [10.279, 4.452, 16.069], [4.034, 9.535, 20.012], [2.67, 6.051, 18.576], [5.15, 0.896, 19.486], [5.114, 2.505, 23.681], [3.314, 0.741, 14.49], [3.786, 4.357, 18.177], [1.171, 7.76, 23.322], [1.166, 0.758, 23.317], [6.486, 5.99, 19.874], [3.754, 9.505, 22.211], [7.561, 6.002, 23.743], [8.999, 2.51, 22.209], [6.686, 4.213, 18.103], [10.371, 9.518, 23.703], [3.749, 2.505, 22.204], [9.158, 2.482, 20.086], [3.119, 4.907, 13.317], [1.224, 5.976, 19.951], [7.687, 2.499, 18.415], [1.143, 2.405, 19.305], [6.411, 4.254, 23.31], [5.497, 7.748, 19.544], [9.007, 9.51, 22.223], [2.64, 7.757, 21.927], [5.27, 4.241, 19.632], [6.67, 7.371, 17.795], [9.258, 4.005, 18.044], [9.126, 0.995, 17.823], [6.022, 1.513, 17.649], [1.166, 4.143, 14.614], [0.805, 2.408, 16.517], [3.343, 9.716, 12.206], [9.058, 3.162, 14.964], [2.113, 9.518, 14.6], [3.631, 2.712, 16.02], [9.341, 7.256, 16.161], [9.93, 1.043, 15.92], [8.534, 5.689, 16.335], [1.544, 7.709, 18.106], [7.463, 9.639, 14.114], [3.49, 0.885, 18.04], [6.869, 8.981, 17.108], [8.481, 0.681, 14.593], [3.34, 9.528, 16.372], [9.422, 7.475, 17.944], [1.45, 5.977, 13.575], [7.677, 6.743, 11.224], [9.945, 2.19, 12.71], [3.049, 3.071, 14.044], [0.095, 4.209, 19.596]]}, "structure_after_r2SCAN": {"cell_angstrom": [10.5, 10.5, 29.0], "elements": "O Si O O O O O O Si Si O O O Si O O O Si O O Si O O O Si Si O Si Si Si Si O O O O O O Si Si O Si O Si O O O O O Si Si O O O Si O O O Si O O Si O Si O O Si Si O O O O O Hf O O O Hf O O O O O O O O O Hf O Hf O O O O O O O Hf O O O O O Hf O Hf O O O Hf O Hf Hf Hf O O O Hf O Hf Hf O O O Hf Hf O Hf O Hf O O Hf O O O Hf O Hf Hf Hf O Hf O O O O O O O O Zr O Al Zr O O Zr O Al O O O Zr O O Zr Zr", "tags": "11000011000111110101000110110001100010001001010111000100100101010110100021211122221122221212212211122111121222221212111121122122212211111212211111111111111111111111111", "positions_angstrom": [[0.653, 4.287, 11.701], [0.755, 1.129, 9.265], [7.84, 9.416, 5.723], [8.157, 5.403, 7.512], [1.144, 0.239, 5.969], [3.814, 4.537, 5.71], [7.301, 8.96, 10.159], [6.8, 0.929, 9.737], [5.002, 1.686, 6.245], [2.759, 5.348, 6.673], [5.724, 2.92, 5.499], [4.575, 2.751, 13.021], [4.835, 9.675, 10.18], [4.698, 9.186, 11.72], [5.893, 4.96, 12.27], [5.77, 9.894, 15.574], [7.448, 3.324, 9.02], [8.532, 3.066, 13.178], [1.737, 1.59, 8.092], [5.674, 9.97, 12.715], [8.158, 5.497, 5.884], [0.932, 2.723, 5.771], [3.029, 6.828, 6.091], [7.098, 2.63, 12.591], [9.749, 5.208, 11.445], [9.995, 9.21, 8.775], [9.743, 8.483, 10.214], [0.499, 2.681, 11.652], [6.322, 9.556, 6.289], [4.019, 7.942, 6.707], [8.679, 4.283, 8.562], [5.422, 5.776, 9.976], [9.295, 4.979, 9.904], [1.177, 5.092, 6.571], [6.14, 9.698, 7.907], [0.122, 8.522, 5.726], [0.796, 10.179, 12.834], [4.744, 5.787, 8.569], [5.435, 4.437, 5.954], [9.903, 0.354, 8.824], [6.009, 6.308, 11.382], [5.652, 0.36, 5.628], [0.051, 3.935, 6.349], [5.084, 7.58, 11.864], [9.838, 3.474, 7.744], [5.382, 2.95, 10.478], [8.956, 8.503, 7.762], [1.617, 0.184, 10.268], [1.927, 0.193, 11.842], [6.2, 2.32, 9.199], [4.578, 7.365, 8.143], [5.369, 8.294, 5.875], [9.338, 4.465, 5.395], [8.376, 8.201, 11.091], [8.583, 6.984, 5.484], [2.973, 9.179, 6.616], [0.248, 2.389, 10.108], [1.333, 9.26, 6.573], [5.412, 1.902, 7.79], [1.888, 1.921, 12.154], [9.041, 8.372, 6.141], [8.403, 8.763, 12.592], [1.845, 1.586, 6.472], [8.764, 4.568, 12.576], [5.596, 4.886, 7.516], [5.714, 3.338, 12.058], [6.268, 9.938, 9.474], [3.397, 1.702, 6.062], [-0.141, 6.568, 12.014], [3.217, 5.222, 8.255], [0.969, 8.95, 8.13], [6.674, 5.241, 5.255], [5.913, 7.675, 22.973], [0.734, 9.757, 19.006], [9.869, 5.936, 23.346], [3.532, 5.918, 19.81], [4.168, 0.648, 15.879], [3.596, 7.52, 17.874], [1.811, 9.432, 23.393], [4.616, 9.424, 23.342], [2.13, 4.177, 21.569], [9.91, 4.188, 21.383], [7.898, 8.561, 15.625], [6.041, 2.362, 19.671], [1.812, 5.927, 23.387], [7.386, 0.678, 21.582], [5.912, 0.675, 22.969], [7.058, 9.429, 23.399], [2.174, 2.713, 17.586], [9.917, 0.679, 21.386], [0.886, 4.546, 17.488], [9.862, 2.44, 23.337], [2.136, 0.677, 21.578], [8.822, 9.416, 19.76], [4.667, 7.669, 21.384], [7.388, 7.682, 21.588], [-0.392, 7.774, 19.234], [8.734, 5.864, 19.684], [-0.078, 6.371, 15.168], [4.659, 4.174, 21.376], [1.806, 2.431, 23.388], [2.151, 7.594, 13.974], [2.406, 9.21, 17.962], [3.48, 2.478, 19.633], [9.851, 0.66, 19.297], [9.918, 7.693, 21.393], [5.845, 9.546, 18.48], [7.382, 4.183, 21.576], [3.25, 5.926, 21.86], [7.053, 2.429, 23.388], [8.5, 5.932, 21.872], [0.662, 4.181, 22.966], [7.506, 5.8, 17.985], [4.665, 0.671, 21.381], [0.287, 9.856, 15.702], [4.615, 5.92, 23.338], [9.971, 4.414, 15.852], [3.572, 9.445, 19.684], [2.22, 5.994, 18.268], [4.726, 0.809, 19.181], [4.611, 2.427, 23.335], [2.991, 0.703, 14.268], [3.399, 4.347, 17.849], [0.668, 7.682, 22.976], [0.663, 0.681, 22.971], [6.03, 5.92, 19.527], [3.252, 9.428, 21.865], [7.058, 5.925, 23.397], [8.496, 2.432, 21.863], [6.278, 4.14, 17.768], [9.868, 9.44, 23.357], [3.246, 2.428, 21.858], [8.677, 2.407, 19.752], [2.957, 4.909, 13.255], [0.77, 5.929, 19.648], [7.269, 2.437, 18.103], [0.693, 2.33, 19.061], [5.908, 4.176, 22.964], [5.044, 7.676, 19.211], [8.504, 9.432, 21.877], [2.136, 7.68, 21.581], [4.849, 4.195, 19.29], [6.265, 7.33, 17.484], [8.85, 3.928, 17.714], [8.72, 0.929, 17.516], [5.627, 1.432, 17.361], [0.936, 4.084, 14.475], [0.547, 2.278, 16.318], [3.165, 9.651, 12.098], [8.804, 3.085, 14.802], [1.813, 9.444, 14.431], [3.358, 2.635, 15.864], [9.02, 7.208, 15.882], [9.671, 0.968, 15.699], [8.194, 5.648, 16.005], [1.11, 7.649, 17.791], [7.219, 9.646, 13.924], [3.098, 0.772, 17.754], [6.538, 8.943, 16.856], [8.248, 0.686, 14.344], [3.098, 9.428, 16.095], [9.009, 7.386, 17.661], [1.262, 5.93, 13.469], [7.594, 6.728, 11.217], [9.762, 2.18, 12.55], [2.835, 3.067, 13.924], [-0.35, 4.148, 19.287]]}, "run_times": ["melt and quench of 2 cells with the learned potential PET-MAD, 64 runs (167 atoms): 2,811 to 7,148 s each on 4 vCPUs (AMD EPYC, Intel Xeon).", "r²SCAN relaxation, 128 runs (167 atoms): 130 to 963 s each on 16 vCPUs (AMD EPYC, Intel Xeon).", "HSE06 single point, 4 runs (167 atoms): 444 to 1,041 s each on 16 vCPUs (AMD EPYC, Intel Xeon)."]}